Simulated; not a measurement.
{"series": "Splitting the dimer of Zn(NEtMe)Z, in the gas", "what_changes": "the ligand Z", "about": "These values are gathered from the members' own records, and the series may have further members that aren't given here. A pair of members is compared in the methods that have both. The methods disagree on it if two put it in opposite orders, each by more than any stated margin, and it's otherwise too close to tell if one is within that margin. Signs are counted likewise. A percentage is null where the mean size is within the margin. Agreement between methods doesn't show that they're right.", "quantities": [{"quantity": "the reaction's enthalpy at 298 K, in kJ/mol", "methods_and_checks": ["Single points, in Gaussian bases, on PBE0-D3(BJ) structures, with shared vibrational and spin–orbit terms. CCSD(T) is in a triple-zeta basis, with MP2's correction to quadruple zeta. A member may never have been made. The check that follows covers only the members that are marked as within it. On 20 measured enthalpies of splitting dimers (halides of Li, Na, K, Al, Ga, In, Sn and Fe, and Al2Me6), ωB97M-V is off by a mean of 5 kJ/mol (3.1%), and passes the marks that were set beforehand."], "members": [{"member": "ZnH(NEtMe) (Z = H)", "note": "The dimer is bridged by 2 NEtMe. ωB97M-V's reaction energy is 25 kJ/mol below CCSD(T)'s 170 (both electronic), so the main value is unsure.", "ωB97M-V": 140.1, "PBE0-D3(BJ)": 137.9, "r²SCAN-D4": 139.1, "ωB97M(2)": 146.5, "CCSD(T)": 165.6}, {"member": "ZnMe(NEtMe) (Z = Me)", "note": "The dimer is bridged by 2 NEtMe.", "ωB97M-V": 129.4, "PBE0-D3(BJ)": 126.7, "r²SCAN-D4": 126.0, "ωB97M(2)": 134.4, "CCSD(T)": 151.8}, {"member": "ZnCl(NEtMe) (Z = Cl)", "note": "The dimer is bridged by 2 NEtMe. ωB97M-V's reaction energy is 26 kJ/mol below CCSD(T)'s 212 (both electronic), so the main value is unsure.", "ωB97M-V": 178.6, "PBE0-D3(BJ)": 178.0, "r²SCAN-D4": 178.6, "ωB97M(2)": 186.4, "CCSD(T)": 204.9}, {"member": "Zn(NEtMe)2 (Z = NEtMe, ethylmethylamido)", "note": "The dimer is bridged by 2 NEtMe.", "ωB97M-V": 164.8, "PBE0-D3(BJ)": 160.7, "r²SCAN-D4": 158.6, "ωB97M(2)": 168.1}], "agreement": {"margin": 4.0, "all methods": {"on_each_member's_sign": {"agree": 4, "disagree": 0}, "on_each_pair's_order": {"agree": 6, "disagree": 0}}, "PBE0-D3(BJ) against ωB97M-V": {"on_each_member's_sign": {"agree": 4, "disagree": 0}, "on_each_pair's_order": {"agree": 6, "disagree": 0}, "mean_difference": -2.4, "mean_absolute_difference_as_percent_of_the_mean_size": 1.6, "mean_absolute_difference_in_changes_between_members_as_percent_of_their_mean_size": 6.4}, "r²SCAN-D4 against ωB97M-V": {"on_each_member's_sign": {"agree": 4, "disagree": 0}, "on_each_pair's_order": {"agree": 6, "disagree": 0}, "mean_difference": -2.65, "mean_absolute_difference_as_percent_of_the_mean_size": 1.7, "mean_absolute_difference_in_changes_between_members_as_percent_of_their_mean_size": 12.2}, "ωB97M(2) against ωB97M-V": {"on_each_member's_sign": {"agree": 4, "disagree": 0}, "on_each_pair's_order": {"agree": 6, "disagree": 0}, "mean_difference": 5.62, "mean_absolute_difference_as_percent_of_the_mean_size": 3.7, "mean_absolute_difference_in_changes_between_members_as_percent_of_their_mean_size": 8.6}, "CCSD(T) against ωB97M-V": {"on_each_member's_sign": {"agree": 3, "disagree": 0}, "on_each_pair's_order": {"agree": 3, "disagree": 0}, "mean_difference": 24.7, "mean_absolute_difference_as_percent_of_the_mean_size": 16.6, "mean_absolute_difference_in_changes_between_members_as_percent_of_their_mean_size": 7.9}}}]}